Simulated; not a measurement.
{"material": "A free film of rutile (P4₂/mnm) GeO2 with (100) faces, 2 layers of cations thick, at its crystal's own lattice, bare", "series": ["A free film of a compound in the phase rutile (P4₂/mnm) with (100) faces, 2 layers of cations thick, at its crystal's own lattice, bare. What changes is the compound.", "A free film of rutile (P4₂/mnm) GeO2 with (100) faces, at its crystal's own lattice, bare. What changes is the thickness."], "method": "Plane-wave PAW DFT in VASP 6.6.1, with static nuclei and a 600 eV cutoff, on a neutral periodic film of Ge2O4 with 14 Å of vacuum and a dipole correction. It was cut from the crystal's r²SCAN+rVV10 structure (indexed on a cell of 4.404, 4.404 and 2.875 Å at 90.0°, 90.0° and 90.0°), with a face of 2.875 × 4.404 Å at 90.0°. Energies are on a 6×2 k-mesh that is shifted off Γ. Levels are on a 6×4 one with Γ, which can miss a band's edge, and so are HSE06's energies, as differences from r²SCAN+rVV10's. One-shot HSE06 is HSE06's energy and levels on r²SCAN+rVV10's orbitals, without self-consistency. There is no vibrational energy, substrate or electrode. The learned potential PET-MAD, with an electrostatic term of ours, relaxed 124 arrangements of a face on 1 cut between the layers of cations, with the inside held, and then 20 whole films. It also relaxed 1 start made from the forms that like films take at another thickness or strain, in a smaller cell or in a like compound. With steps from PET-MAD, r²SCAN+rVV10 relaxed 2 structures, and this is the lowest. The others ended +0.60 eV from it. One that only DFT keeps may have little or no barrier against leaving its phase. No larger cell was searched, and no other phase unless this film or a like one fell into it. Every atom was free, with no symmetry. The other functionals' values are single points on that structure and on its crystal's. By our own marks, a film keeps its phase if at most a twentieth of its middle layers' bonds break, as few are new, and as vectors they lie within 0.35 Å of the crystal's on average. A bond that moves by over 1.2 Å counts as broken.", "known_errors": ["r²SCAN+rVV10's bare surface energies, as means over Wulff shapes, against 17 measured on oxides, nearly all by calorimetry on powders: 28% off on average (our mark is 25%), and 7 are too large in size; the changes between them are 79% off (mark 50%), and 37 of 49 go the right way. This missed our marks. The measurements disagree too: monoclinic ZrO2 has 3.45 J/m² by its heat of solution (Radha et al., 2009), and 1.93 by that of adsorbing water (Drazin and Castro, 2015).", "r²SCAN+rVV10's shifts of the outer atoms, against 18 from diffraction on TiO2, Al2O3, MgO and ZnO: 64% off on average (our mark is 40%), and 12 are too large in size; 16 of 18 have the right sign. This missed our marks.", "The crystals' ionisation energies in HSE06, one-shot or self-consistent, against 9 from photoemission on oxides and GaN: 7% off on average (our mark is 10%), and 3 are too large in size; the changes between them are 71% off (mark 50%), and 24 of 27 go the right way. This missed our marks.", "A search with twice the effort, from another seed, found a lower form, by over 0.02 J/m², in 0 of 40 bare films that keep their phase. The largest gain was 0.00 J/m², or 0% of their mean surface energy.", "The records give the forms so found, but a film with no such start may have missed as much.", "In PBEsol, Quantum ESPRESSO's energies for each area differ from VASP's by 1.1% on average, in 82 of our bare films.", "On average over the 15 of our bare GeO2 films that had both, one-shot HSE06 differs from self-consistent HSE06 by 0.5% in the energy for each area, +0.01 eV (+0.1%) in the ionisation energy and -0.02 eV (-0.6%) in the gap."], "doubts": ["Some of these results are doubtful; see the notes after them."], "thickness_at_the_crystal's_density_nm": 0.44, "r²SCAN+rVV10_phase": "Of the 6 bonds that its middle has as cut, it has broken 4, and it has made 0 new. As vectors they lie 1.48 Å from the crystal's. The coordination there is 4.0. So it has left its phase, as it was cut.", "energies": {"about": "The film's energy over that of its crystal, for the area of its two faces, so it's their mean.", "excess_energy_J_per_m2": {"r²SCAN+rVV10": 1.017, "r²SCAN": 0.763, "PBEsol": 0.661, "LDA": 0.989, "one-shot HSE06": 0.504, "HSE06": 0.501, "spread_as_percent_of_the_main_value": 51}, "the_compound's_usual_phase": "rutile (P4₂/mnm)", "the_film's_energy_over_that_phase's_crystal_meV_per_cation": {"r²SCAN+rVV10": 803.9, "r²SCAN": 602.8, "PBEsol": 522.7, "LDA": 781.7, "one-shot HSE06": 398.0, "HSE06": 396.2}}, "r²SCAN+rVV10_stress": {"about": "The film's stress beyond its crystal's, as the mean of its two faces. It's positive where a face would shrink, and x is along the cell's first axis.", "excess_stress_N_per_m": {"xx": -2.99, "yy": -1.19, "xy": 0.0}}, "levels_eV": {"the_top's_vacuum_over_the_bottom's": {"r²SCAN+rVV10": 0.0, "r²SCAN": 0.0, "PBEsol": 0.0, "LDA": 0.0, "HSE06": 0.0}, "about_the_edges": "Against the vacuum beside each face. The film's own edges are its last filled and first empty levels, wherever in the film they lie.", "the_film's_own_edges": {"r²SCAN+rVV10": {"top": {"ionisation_energy": 8.25, "electron_affinity": 4.44}, "bottom": {"ionisation_energy": 8.25, "electron_affinity": 4.44}, "gap": 3.82}, "one-shot HSE06": {"top": {"ionisation_energy": 9.13, "electron_affinity": 4.05}, "bottom": {"ionisation_energy": 9.13, "electron_affinity": 4.05}, "gap": 5.08}, "HSE06": {"top": {"ionisation_energy": 9.16, "electron_affinity": 4.05}, "bottom": {"ionisation_energy": 9.16, "electron_affinity": 4.05}, "gap": 5.11}}}, "r²SCAN+rVV10_structure": {"about": "Coordinations are Hoppe's effective ones, with their weighted bond lengths. An anion's charge is Bader's, with its hydrogens'. A face's anions are those down to 1.2 Å under its outer layer of cations.", "space_group_within_0.05_A": "Pmc2_1", "its_cut_leaves_two_like_faces": true, "the_crystal": {"coordination": 6.0, "bond_A": 1.887, "bader_charge_e": 2.59, "anions": ["4 O on 3 cations at 1.89 Å, -1.30 e"]}, "layers_of_cations_from_the_top": {"coordination": [4.0, 4.0], "bond_A": [1.758, 1.758], "bader_charge_e": [2.47, 2.47]}, "spacings_between_them_A": [2.099], "their_changes_from_the_crystal's_percent": [-4.7], "each_face's_anions_and_any_foreign_ones_inside": {"top": ["2 O on 2 cations at 1.76 Å, -1.23 e"], "bottom": ["2 O on 2 cations at 1.76 Å, -1.23 e"]}, "cell_A": [[2.875, 0.0, 0.0], [0.0, 4.404, 0.0], [0.0, 0.0, 17.9]], "fractional_positions": {"O": "0.5829 0.6875 0.6099; 0.0832 0.2099 0.5368; 0.0823 0.7099 0.4632; 0.5828 0.1875 0.3901", "Ge": "0.0829 0.6017 0.5586; 0.0828 0.1017 0.4414"}}, "notes_on_the_results": {"doubts": ["This film has left the phase that it was cut from, so its values are those of what it became, and its energy for each area isn't that phase's surface energy. "]}, "run_times": ["a crystal's r²SCAN+rVV10 relaxation in VASP, with steps from PET-MAD, 2 runs (6 to 12 atoms): 347 to 884 s each on 16 vCPUs (AMD EPYC).", "a search of the faces with the learned potential PET-MAD, 2 runs (6 atoms): 81 to 95 s each on 16 vCPUs (AMD EPYC).", "a film's r²SCAN+rVV10 relaxation in VASP, with steps from PET-MAD, 2 runs (6 atoms): 208 to 324 s each on 8 vCPUs (AMD EPYC, Intel Xeon).", "relaxations with the learned potential PET-MAD (6 atoms): 20 s on 8 vCPUs (AMD EPYC).", "a film's single points in VASP, in r²SCAN+rVV10, r²SCAN, PBEsol and the LDA, with Bader's charges by critic2 (6 atoms): 269 s on 8 vCPUs (AMD EPYC).", "a film's one-shot HSE06 single point in VASP, after one in r²SCAN+rVV10 (6 atoms): 177 s on 8 vCPUs (AMD EPYC).", "a film's HSE06 single point in VASP, after one in r²SCAN+rVV10 (6 atoms): 529 s on 16 vCPUs (AMD EPYC).", "a crystal's single points in VASP, in r²SCAN+rVV10, r²SCAN, PBEsol and the LDA, with Bader's charges by critic2 (6 atoms): 140 s on 8 vCPUs (Intel Xeon).", "a crystal's one-shot HSE06 single point in VASP, after one in r²SCAN+rVV10 (6 atoms): 509 s on 8 vCPUs (AMD EPYC).", "a crystal's HSE06 single point in VASP, after one in r²SCAN+rVV10, 2 runs (6 atoms): 2,113 to 4,934 s each on 32 vCPUs (AMD EPYC).", "a crystal's single points in VASP, in r²SCAN+rVV10, r²SCAN, PBEsol and the LDA, with Bader's charges by critic2 (6 atoms): 267 s on 16 vCPUs (AMD EPYC).", "a crystal's one-shot HSE06 single point in VASP, after one in r²SCAN+rVV10 (6 atoms): 287 s on 16 vCPUs (Intel Xeon)."]}